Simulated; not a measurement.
{"formula": "Ca3In2Si3O12", "space_group": "Ia-3d", "property": "pair of antisites", "of": {"defect": "Ca and In on each other's sites", "charge": 0}, "method": {"name": "r²SCAN supercell, relaxed in a fixed cell", "program": "dft", "known_error": "It wasn't checked against measurement; in our tests larger cells changed it by up to 0.52 eV, and may change it by more where the two atoms aren't neighbours or leave their sites."}, "notes": ["Two nearby atoms of unlike elements, from among Ca, In and Si, were exchanged in a supercell of 80 atoms that repeats every 10.7 Å, and all atoms were relaxed in the fixed cell.", "Only the neutral defect was calculated, though in a crystal with a gap a charged one may cost less.", "The remaining notes are on the crystal's structure and ground state.", "The gap in r²SCAN is typically 20 to 30% too narrow, by our tests."], "structure": {"cell": {"a": 12.331}, "sites": [["Ca", "24c", 0.125, 0, 0.25], ["In", "16a", 0, 0, 0], ["Si", "24d", 0.375, 0, 0.25], ["O", "96h", 0.0404, 0.0528, 0.6611]], "relaxed_in": "r²SCAN", "starting_structure": "a calculated one from the Materials Project"}, "values": {"energy_to_exchange_two_nearby_atoms_eV": 1.64}, "ground_state": {"method": "r²SCAN", "program": "dft", "energy_above_hull_meV_per_atom": 0, "magnetic_order": "none"}, "notes_on_the_results": {"notes": ["The cheapest pair is Ca–In (3.45 Å), whose exchange takes 1.64 eV.", "The mean distance to the atoms that were nearest to each site goes from 2.46 to 2.38 Å with In on Ca's site (8 O, which end at 2.22 to 2.62 Å) and from 2.15 to 2.26 Å with Ca on In's site (6 O).", "The crystal's gap in r²SCAN is 4.57 eV, and the swap leaves no level deep in it, and no free electrons or holes. Its empty levels lie down to about 0.2 eV under the conduction band, and its filled levels lie up to about 0.1 eV above the valence band.", "A learned potential (PET-OMat) gave DFT its first guesses, and found no other low minimum by pushing the atoms around this pair, leaving aside any in which it goes back. Also relaxed: In–Si (3.45 Å), 1.08 eV higher. A further pair was relaxed only with that potential, which puts Ca–Si (3.08 Å) higher, though it can misrank them."]}, "run_times": {"this_property": ["The learned potential PET-OMat, relaxations of a supercell with an antisite pair (80 atoms, 3 defect positions): 62 s on 16 vCPUs (Intel Xeon).", "r²SCAN relaxation in a fixed cell, 3 runs (80 atoms, 2×2×2 k-mesh): from 23 s (5 steps) to 46 s (6 steps) on 16 vCPUs, summing to 96 s.", "r²SCAN single point, 6 runs (80 atoms): from 11 s to 47 s (both of those: 3×3×3 k-mesh) on 16 vCPUs (AMD EPYC), summing to 3.0 min.", "r²SCAN single point (80 atoms, 2×2×2 k-mesh): 30 s on 4 vCPUs (Intel Xeon).", "Together these used 91 vCPU-minutes.", "Its runs, timed or not, include those on the perfect crystal."]}}